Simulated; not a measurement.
{"material": "amorphous Nb₅₃Si₂₄Ti₂₃ oxide", "family": "optical oxide films and glasses", "design": {"base": "Nb", "second": "Ti", "second_percent": 23, "third": "Si", "third_percent": 24, "fourth": null, "fourth_percent": 0}, "nominal_atomic_percent": {"Nb": 16.23, "O": 69.37, "Si": 7.35, "Ti": 7.04}, "method": "One cell of this glass, which learned potentials quenched from the melt and DFT then relaxed. One cell's values scatter about the glass's. Springs kept the hot anions from pairing. So fast a quench leaves more disorder than a real glass has, and the composition may really crystallise or unmix. VASP then calculated the cells in r²SCAN+rVV10 at one k-point, without spin. A cell counts as relaxed if no force is over 0.15 eV/Å. A learned potential proposes how the ions follow a strain or a field, and directions in which it slides are pinned. That can leave one cell's modulus a fifth too high. The moduli are Voigt's averages, an upper bound. Neighbours are counted within 1.32 times the cation's usual distance to its three nearest anions, and their means are over the cations. The mean bond length averages each kind of bond's median. The formation energy is from the elements' crystals and molecules, whose runs had their own cutoff and k-meshes, with no correction. The electrons' responses are plain r²SCAN's. The spectrum is of independent electrons on a finer mesh, with the empty bands raised by HSE06's shift. Tauc's line is fitted where α is 30,000 to 200,000 per cm, and no gap is given where it ends well below the cells' lowest transitions. The index is at 633 nm, from ε∞ in a finite field, with that spectrum's dispersion.", "check_against_measurements": {"summary": "Against measurements on dense films and bulk glasses of oxides and oxynitrides, this method's mean error, and its root-mean-square error in a change, were: density 1% low and 5% (45 cases); Young's modulus 18% low and 21% (29 cases); index 1% high and 3% (34 cases); dielectric constant κ 3% low and 37% (76 cases); Tauc gap 13% low and 23% (31 cases, and 1 with no value). Over amorphous materials of all sorts, they were 1% high and 2% for 50 bond lengths, and 1% high and 13% for 53 coordination numbers. No formation energy or thermal conductivity was compared.", "properties": {"density": {"bar": "met", "least_change_taken_as_resolved": "12%"}, "Young's modulus": {"bar": "missed, with an error in a change of 21% (23% among films), against a bar of 11% and 64% for predicting no change", "least_change_taken_as_resolved": "26%"}, "refractive index": {"bar": "missed, with an error in a change of 4.1% among films, against a bar of 3.5% and 19% for predicting no change", "least_change_taken_as_resolved": "7%"}, "dielectric constant κ": {"bar": "missed, with an error in a change of 37% (45% among films), against a bar of 15% and 90% for predicting no change", "least_change_taken_as_resolved": "57%"}, "Tauc gap": {"bar": "missed, with an error in a change of 23%, against a bar of 9% and 39% for predicting no change", "least_change_taken_as_resolved": "26%"}, "mean bond length": {"bar": "missed, with an error in a change of 2.7% among films, against a bar of 2% and 22% for predicting no change", "least_change_taken_as_resolved": "4%"}, "mean coordination number": {"bar": "missed, with an error in a change of 13% (15% among films), against a bar of 10% and 69% for predicting no change", "least_change_taken_as_resolved": "17%"}}}, "atoms_in_the_cell": {"Nb": 16, "O": 68, "Si": 7, "Ti": 7}, "density_g_per_cm3": 4.065, "youngs_modulus_gpa": 110.787, "mean_coordination": 5.233, "mean_bond_length_angstrom": 1.889, "formation_energy_ev_per_atom": -2.97, "static_dielectric_constant": 18.004, "refractive_index": 2.13, "tauc_gap_ev": 4.22, "bulk_modulus_gpa": 78.703, "shear_modulus_gpa": 43.776, "electronic_dielectric_constant": 4.316, "hse06_gap_between_levels_at_gamma_ev": 4.324, "failures": [], "structure_from_the_learned_potential": {"cubic_cell_side_angstrom": 10.877, "positions_angstrom": {"Nb": [[9.018, 3.31, 4.092], [3.59, 9.345, 4.8], [9.317, 10.525, 0.105], [1.551, 0.514, 1.321], [4.82, 10.777, 8.945], [0.55, 8.014, 8.594], [8.19, 1.446, 8.5], [10.237, 10.668, 3.71], [7.081, 7.419, 0.871], [8.792, 6.799, 7.325], [9.725, 2.733, 0.974], [0.042, 3.679, 7.301], [5.83, 3.977, 7.834], [2.254, 5.281, 10.208], [1.539, 6.438, 2.622], [4.46, 2.197, 0.819]], "O": [[0.385, 6.469, 10.179], [7.331, 2.569, 4.312], [2.484, 8.242, 6.438], [1.729, 5.164, 1.167], [9.537, 0.362, 2.034], [4.373, 10.069, 3.269], [0.467, 10.167, 5.509], [8.009, 3.519, 1.881], [3.626, 3.386, 4.958], [0.659, 9.792, 8.072], [3.492, 6.561, 10.55], [7.174, 5.765, 7.883], [8.62, 7.131, 5.541], [0.239, 10.113, 0.355], [1.326, 4.353, 5.968], [6.411, 5.712, 1.545], [2.856, 10.227, 0.883], [1.447, 3.929, 8.716], [8.008, 7.511, 2.64], [8.815, 5.118, 3.916], [9.875, 3.226, 5.72], [1.151, 0.22, 3.107], [5.812, 8.804, 1.533], [7.359, 9.806, 5.708], [7.702, 1.242, 6.81], [0.458, 1.884, 0.382], [3.973, 1.416, 10.06], [2.422, 7.704, 1.672], [8.228, 9.144, 0.457], [0.022, 7.497, 6.765], [8.608, 1.587, 10.837], [5.452, 1.199, 5.042], [5.152, 8.396, 5.383], [10.023, 8.826, 3.876], [6.896, 8.028, 7.572], [2.956, 0.422, 8.257], [10.055, 4.381, 0.185], [10.347, 2.846, 2.797], [3.524, 5.734, 6.232], [10.482, 6.461, 1.909], [4.623, 9.35, 10.018], [9.116, 10.735, 9.098], [5.816, 3.446, 0.317], [2.17, 8.397, 4.014], [4.542, 7.509, 7.884], [9.165, 0.931, 4.64], [4.187, 2.903, 7.828], [6.29, 7.288, 10.021], [2.948, 10.816, 5.659], [9.781, 2.538, 8.327], [9.517, 7.894, 8.75], [2.603, 5.447, 3.808], [5.051, 5.358, 8.798], [2.829, 1.991, 1.719], [1.284, 1.896, 7.29], [2.034, 6.525, 8.312], [5.4, 3.418, 2.715], [9.836, 5.239, 7.603], [1.965, 8.608, 9.842], [6.967, 10.651, 3.23], [3.183, 3.635, 10.348], [8.634, 6.543, 0.101], [6.475, 0.595, 9.289], [6.032, 4.021, 5.991], [0.307, 6.714, 4.22], [5.245, 10.114, 7.243], [7.125, 3.11, 8.767], [5.401, 0.675, 1.378]], "Si": [[10.107, 6.013, 0.372], [6.199, 9.036, 6.483], [3.178, 6.971, 7.216], [5.707, 10.225, 2.328], [2.728, 4.685, 5.256], [6.5, 4.098, 1.656], [5.929, 6.816, 8.501]], "Ti": [[1.583, 0.136, 6.972], [5.365, 2.939, 4.598], [0.693, 8.296, 5.234], [7.202, 0.589, 4.908], [3.227, 8.461, 0.102], [9.241, 6.924, 3.709], [2.749, 2.411, 8.725]]}}, "structure_relaxed_by_dft": {"cubic_cell_side_angstrom": 10.826, "positions_angstrom": {"Nb": [[9.088, 3.187, 3.998], [3.511, 9.296, 4.735], [9.273, 10.233, 0.015], [1.544, 0.891, 1.596], [4.775, 10.789, 8.945], [0.454, 8.125, 8.766], [8.164, 1.434, 8.411], [10.442, 10.504, 3.727], [6.957, 7.398, 0.924], [8.707, 6.722, 7.281], [9.76, 2.77, 0.809], [0.081, 3.64, 7.244], [5.804, 3.984, 7.811], [2.295, 5.356, 10.185], [1.521, 6.473, 2.664], [4.438, 2.302, 0.813]], "O": [[0.419, 6.465, 10.192], [7.357, 2.57, 4.292], [2.422, 8.168, 6.386], [1.75, 5.204, 1.201], [10.358, 10.795, 1.724], [4.239, 10.096, 3.214], [0.412, 10.052, 5.51], [8.066, 3.477, 1.845], [3.641, 3.381, 4.925], [0.592, 9.841, 8.039], [3.495, 6.653, 10.6], [7.068, 5.713, 7.88], [8.579, 7.153, 5.475], [10.569, 9.005, 10.447], [1.346, 4.358, 5.94], [6.388, 5.647, 1.534], [2.422, 10.342, 0.887], [1.444, 3.927, 8.715], [7.895, 7.451, 2.69], [8.903, 4.998, 3.916], [9.965, 3.018, 5.612], [1.334, 0.464, 3.439], [5.612, 8.701, 1.608], [7.302, 9.751, 5.631], [7.791, 1.215, 6.688], [0.612, 1.94, 0.237], [3.803, 1.389, 10.106], [2.234, 7.793, 1.62], [7.898, 9.253, 0.586], [10.796, 7.497, 6.892], [8.713, 1.478, 0.003], [5.463, 1.181, 5.004], [5.074, 8.389, 5.335], [10.101, 8.676, 3.76], [6.821, 7.951, 7.486], [2.934, 0.425, 8.226], [9.917, 4.455, 0.058], [10.4, 2.685, 2.609], [3.517, 5.714, 6.269], [10.425, 6.396, 1.972], [4.63, 9.461, 10.159], [8.897, 10.585, 9.005], [5.899, 3.388, 0.268], [2.098, 8.304, 3.973], [4.466, 7.545, 7.902], [9.124, 0.838, 4.239], [4.185, 2.867, 7.875], [6.229, 7.286, 9.997], [2.939, 10.744, 5.664], [9.776, 2.482, 8.317], [9.279, 7.76, 8.685], [2.655, 5.478, 3.796], [4.935, 5.35, 8.772], [2.912, 2.206, 1.932], [1.301, 1.916, 7.246], [1.984, 6.525, 8.355], [5.439, 3.383, 2.666], [9.732, 5.119, 7.469], [2.137, 8.673, 9.639], [6.885, 10.605, 3.128], [3.222, 3.672, 10.374], [8.599, 6.688, 0.184], [6.383, 0.766, 9.237], [6.01, 3.996, 5.965], [0.319, 6.564, 4.336], [5.244, 10.072, 7.271], [7.152, 3.135, 8.68], [5.286, 0.686, 1.318]], "Si": [[10.042, 6.065, 0.4], [6.14, 9.002, 6.438], [3.115, 6.952, 7.248], [5.585, 10.197, 2.276], [2.759, 4.692, 5.236], [6.554, 4.045, 1.625], [5.843, 6.801, 8.486]], "Ti": [[1.585, 0.152, 6.964], [5.377, 2.919, 4.57], [0.661, 8.113, 5.322], [7.208, 0.56, 4.797], [3.171, 8.558, 0.163], [9.173, 6.864, 3.716], [2.714, 2.419, 8.762]]}}, "run_times": ["melt and quench on the learned potential PET-MAD-S 1.6 (with VASP's single points, to correct its pressure), 6 runs (98 to 101 atoms): 3,197 to 6,183 s each on 4 vCPUs (AMD EPYC, Intel Xeon).", "r²SCAN+rVV10 relaxation in VASP, 6 runs (98 to 101 atoms): 350 to 4,234 s each on 16 vCPUs (AMD EPYC, Intel Xeon).", "r²SCAN response to a field in VASP, 4 runs (98 to 101 atoms): 1,485 to 3,990 s each on 16 vCPUs (AMD EPYC, Intel Xeon).", "r²SCAN+rVV10 force constants in VASP, 4 runs (98 to 101 atoms): 607 to 832 s each on 16 vCPUs (AMD EPYC, Intel Xeon).", "r²SCAN+rVV10 elastic constants in VASP, 6 runs (98 to 101 atoms): 972 to 1,592 s each on 16 vCPUs (AMD EPYC, Intel Xeon).", "HSE06 levels in VASP, 4 runs (98 to 101 atoms): 172 to 304 s each on 16 vCPUs (AMD EPYC, Intel Xeon).", "r²SCAN optical spectrum in VASP, 4 runs (98 to 101 atoms): 539 to 1,263 s each on 16 vCPUs (AMD EPYC, Intel Xeon).", "r²SCAN response to a field in VASP (again, by damped steps, as the Born charges had missed their sum rule) (98 atoms): 5,370 s on 16 vCPUs (AMD EPYC)."]}